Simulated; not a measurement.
{"formula": "GdBi2O4Br", "space_group": "P4/mmm", "property": "effective masses", "method": {"name": "r²SCAN without spin–orbit coupling or phonons, as the bare bands' conductivity masses, averaged over each edge's carriers at 300 K", "program": "The DFT code and BoltzTraP2 26.3.1", "known_error": "We have no test on magnets, whose masses depend strongly on the functional."}, "notes": ["A carrier's mass is the harmonic mean over directions.", "The distance to the next band is the least at one k-point, among the states within 0.1 eV of the edge.", "Spin–orbit coupling on its heavy atoms can change the masses markedly.", "The moments are held in their order, which a real crystal may have lost at 300 K. Another order, even of nearly the same energy, can halve or double a heavy mass.", "The remaining notes are on the crystal's structure and ground state.", "The gap in r²SCAN is typically 20 to 30% too narrow, by our tests.", "With spin–orbit coupling a gap in r²SCAN is usually too narrow, so it needn't be nearer the real one than the gap without.", "r²SCAN can choose the wrong magnetic order, or give one to a crystal that really has none."], "structure": {"cell": {"a": 3.904, "c": 9.291}, "sites": [["Gd", "1a", 0, 0, 0], ["Bi", "2h", 0.5, 0.5, 0.2694], ["O", "4i", 0, 0.5, 0.152], ["Br", "1b", 0, 0, 0.5]], "relaxed_in": "r²SCAN", "starting_structure": "a measured one from the Crystallography Open Database"}, "values": {"electron_mass_mₑ": 0.28, "electron_masses_by_direction_mₑ": {"in the ab plane": 0.22, "along c": 0.51}, "electron_density_of_states_mass_mₑ": 0.29, "effective_density_of_conduction_states_at_300_K_per_cm3": 3.9e+18, "distance_to_the_next_conduction_band_of_its_spin_eV": 2.02, "hole_mass_mₑ": 1.1, "hole_masses_by_direction_mₑ": {"in the ab plane": 1.1, "along c": 1.0}, "hole_density_of_states_mass_mₑ": 2.0, "effective_density_of_valence_states_at_300_K_per_cm3": 7.3e+19, "distance_to_the_next_valence_band_of_its_spin_eV": 0.0}, "ground_state": {"method": "r²SCAN", "program": "dft", "energy_above_hull_meV_per_atom": 0, "magnetic_order": "antiferromagnetic"}, "notes_on_the_results": {"notes": ["The magnetic cell is twice as large as the crystal's primitive cell. That folds the bands, so the next band can be the same one, brought from another wavevector."]}, "run_times": {"this_property": ["r²SCAN single point with band energies, 6 runs (16 atoms, 128 k-points, spin-polarised): from 11 s (bands at 30 k-points) to 46 s (bands at 320 k-points) on 16 vCPUs (AMD EPYC), summing to 3.0 min.", "BoltzTraP2, band interpolation and Boltzmann transport (16 atoms, 8 bands, 586 irreducible k-points): 13 s on 4 vCPUs (AMD EPYC).", "Together these used 48 vCPU-minutes."]}}